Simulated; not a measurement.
{"formula": "InI", "space_group": "Cmcm", "property": "relaxed structure and ground state", "method": {"name": "r²SCAN+rVV10", "program": "dft", "spin_orbit_shift_from": {"band gap": "r²SCAN+rVV10+SOC", "formation energy": "r²SCAN+rVV10+SOC"}, "in_general": "The crystal is relaxed with density functional theory in a plane-wave PAW code, using r²SCAN+rVV10, with spin. That is r²SCAN, a meta-GGA functional, with the nonlocal rVV10 term for dispersion forces. DFT starts from a learned potential's guess (PET-MAD or PET-OMat) where that lies near the starting structure, and from the starting structure too where the guess goes far. A few collinear magnetic orders are tried wherever a moment survives, and the relaxation keeps the starting symmetry unless such an order lowers it. All this is at 0 K, for perfectly ordered crystals, without zero-point energy, spin–orbit coupling or a Hubbard U."}, "values": {"volume_Å3_per_atom": 36.0, "density_g_per_cm3": 5.58, "formation_energy_eV_per_atom": -0.522, "cohesive_energy_eV_per_atom": 2.57, "band_gap_eV": 1.23, "least_direct_gap_eV": 1.4, "formation_energy_with_spin_orbit_eV_per_atom": -0.506, "band_gap_with_spin_orbit_eV": 1.19, "magnetic_order": "none"}, "structure": {"cell": {"a": 4.831, "b": 12.653, "c": 4.711}, "sites": [["In", "4c", 0, 0.0995, 0.25], ["I", "4c", 0, 0.353, 0.25]], "relaxed_in": "r²SCAN+rVV10", "starting_structure": "a measured one from the Crystallography Open Database", "before_relaxation": {"space_group": "Cmcm", "cell": {"a": 4.763, "b": 12.781, "c": 4.909}, "sites": [["In", "4c", 0, 0.1014, 0.25], ["I", "4c", 0, 0.3557, 0.25]]}}, "measured": ["Measured at an unlisted temperature: a = 4.763 Å, b = 12.781 Å and c = 4.909 Å (Meyer and Staffel, Zeitschrift für anorganische und allgemeine Chemie 574, 114, 1989; COD 1541230). The relaxed volume is 3.6% smaller. In the measured cell, the relaxed fractional coordinates put every atom within 0.04 Å of its measured place."], "notes_on_the_results": {"notes": ["Relaxed InI: space group Cmcm, 4 atoms in the primitive cell, 36.00 Å³ per atom, 5.58 g/cm³", "Neighbours: In has 5 I (1 at 3.21 and 4 at 3.43 Å) and 2 In at 3.45 Å [2 more I at 3.94 Å]. I has 5 In (1 at 3.21 and 4 at 3.43 Å).", "Formation energy: −0.522 eV per atom, from fcc In (space group Fm-3m) and solid I₂ (space group Cmce).", "Magnetism: no moments survive from a start with parallel spins.", "Band gap (r²SCAN+rVV10): 1.23 eV, indirect, from a point near k = (0.42, 1, 0) to a point near k = (0, 1, 0.32). The least direct gap is 1.40 eV, at a point near k = (0, 1, 0.31). Here k is in the reciprocal axes of the conventional cell.", "Band gap in r²SCAN+rVV10, with spin–orbit coupling: 1.19 eV, against 1.23 eV without it. With it the least direct gap is 1.33 eV.", "In r²SCAN+rVV10 the coupling raises the formation energy by 0.016 eV per atom, to −0.506."]}, "run_times": {"this_calculation": ["r²SCAN+rVV10 single point, 2 runs (4 atoms): 4 s (48 k-points) and 16 s (75 k-points, spin-polarised) on 4 vCPUs.", "r²SCAN+rVV10 relaxation, 2 runs (4 atoms): 73 s (256 k-points, 4 steps) and 1.9 min (75 k-points, 10 steps) on 4 vCPUs (Intel Xeon).", "r²SCAN+rVV10 single point with band energies, 3 runs (4 atoms, 75 k-points): from 14 s (bands at 8 k-points) to 25 s (bands at 98 k-points) on 4 vCPUs (Intel Xeon), summing to 55 s.", "r²SCAN+rVV10+SOC single point with band energies (4 atoms, 48 k-points, bands at 12 k-points): 28 s on 4 vCPUs (AMD EPYC).", "Together these used 19 vCPU-minutes."]}}